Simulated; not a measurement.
{"formula": "KSc(SeO4)2", "space_group": "C2/m", "property": "electric field gradients and quadrupole couplings", "method": {"name": "r²SCAN", "program": "dft", "known_error": "In our tests on 74 crystals, 83 quadrupole couplings of various elements lay typically 10% from the measured ones, and within 25% four times in five, though small ones can be far off."}, "notes": ["The gradients are for atoms at rest. Vzz is the tensor's principal value of largest size. A coupling is the size of eQVzz/h, for the isotope's tabulated quadrupole moment Q (Stone, IAEA, INDC(NDS)-0833, 2021). A site's number counts its element's sites in the structure's order.", "The remaining notes are on the crystal's structure and ground state.", "The gap in r²SCAN is typically 20 to 30% too narrow, by our tests."], "caution": "The crystal's structure or ground state is in some doubt; see the notes after the results.", "values": {"sites": {"K": {"Vzz_1e21_V_per_m2": -1.68, "asymmetry": 0.08, "isotope": "39K", "quadrupole_coupling_size_MHz": 2.45, "highest_NQR_line_MHz": 1.23}, "Sc": {"Vzz_1e21_V_per_m2": -1.3, "asymmetry": 0.63, "Vzz_axis": "towards a neighbouring O", "isotope": "45Sc", "quadrupole_coupling_size_MHz": 6.93, "highest_NQR_line_MHz": 1.42}, "Se": {"Vzz_1e21_V_per_m2": -6.13, "asymmetry": 0.25}, "O1": {"Vzz_1e21_V_per_m2": 16.9, "asymmetry": 0.09, "isotope": "17O", "quadrupole_coupling_size_MHz": 10.5, "highest_NQR_line_MHz": 3.14}, "O2": {"Vzz_1e21_V_per_m2": 18.3, "asymmetry": 0.03, "isotope": "17O", "quadrupole_coupling_size_MHz": 11.3, "highest_NQR_line_MHz": 3.4}, "O3": {"Vzz_1e21_V_per_m2": 16.7, "asymmetry": 0.06, "isotope": "17O", "quadrupole_coupling_size_MHz": 10.4, "highest_NQR_line_MHz": 3.11}}}, "structure": {"cell": {"a": 8.646, "b": 5.564, "c": 8.006, "beta": 94.36}, "sites": [["K", "2a", 0, 0, 0], ["Sc", "2c", 0, 0, 0.5], ["Se", "4i", 0.3714, 0, 0.7123], ["O", "4i", 0.2362, 0, 0.5562], ["O", "4i", 0.308, 0, 0.8965], ["O", "8j", 0.019, 0.2598, 0.3107]], "relaxed_in": "r²SCAN", "starting_structure": "a calculated one, made by putting other elements into a structure from the Materials Project or the Crystallography Open Database and relaxing it with the learned potential PET-OMat"}, "ground_state": {"method": "r²SCAN", "program": "dft", "energy_above_hull_meV_per_atom": 0, "magnetic_order": "none"}, "notes_on_the_results": {"notes": ["The remaining notes are on the crystal's structure and ground state.", "Learned potentials relaxed some other structures of this formula and put them higher, and DFT didn't calculate them, so one may still be lower."]}, "run_times": {"this_property": ["r²SCAN single point with electric field gradients (12 atoms, 243 k-points): 24 s on 4 vCPUs (Intel Xeon)."]}}